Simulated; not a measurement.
{"material": "amorphous Si₄₇Te₅₃", "family": "infrared chalcogenide glasses", "design": {"base": "Te", "second": "Si", "second_percent": 47, "third": null, "third_percent": 0, "fourth": null, "fourth_percent": 0}, "nominal_atomic_percent": {"Si": 47.0, "Te": 53.0}, "method": "One cell of this glass, which learned potentials quenched from the melt and DFT then relaxed. One cell's values scatter about the glass's. The melts were cooled under a load, which was chosen to bring six trial glasses near their measured densities. So fast a quench leaves more disorder than a real glass has, and the composition may really crystallise or unmix. VASP then calculated the cells in r²SCAN+rVV10 at one k-point, without spin. A learned potential proposes how the ions follow a strain or a field, and directions in which it slides are pinned. That can leave one cell's modulus a fifth too high. The moduli are Voigt's averages, an upper bound. Neighbours are counted within 0.4 Å of the sum of their covalent radii but not across four-membered rings, and their means are over the atoms. The mean bond length averages each kind of bond's median. The formation energy is from the elements' crystals and molecules, with no correction. The electrons' responses are plain r²SCAN's. The spectrum is of independent electrons on a finer mesh, with the empty bands raised by HSE06's shift. Tauc's line is fitted where α is 100,000 to 400,000 per cm. The index is at 1550 nm, from that spectrum alone. The index leaves out the defects' absorption, below the Tauc gap or under 0.25 eV in r²SCAN. A nearly gapless cell's index can be a fifth from the others'.", "check_against_measurements": {"summary": "Against measurements on chalcogenide films and glasses, this method's mean error, and its root-mean-square error in a change, were: density 3% low and 4% (32 cases, and 1 with no value); Young's modulus 14% low and 20% (32 cases); index 7% high and 11% (18 cases); dielectric constant κ 4% high and 24% (8 cases, and 2 with no value); Tauc gap 22% low and 29% (27 cases). Over amorphous materials of all sorts, they were 1% high and 2% for 50 bond lengths, and 1% high and 13% for 53 coordination numbers. Between like materials the Tauc gap did no better than predicting no change. There were too few cases to judge dielectric constant κ. No formation energy or thermal conductivity was compared.", "properties": {"density": {"bar": "met", "least_change_taken_as_resolved": "10%"}, "Young's modulus": {"bar": "missed, with an error in a change of 20%, against a bar of 13% and 44% for predicting no change", "least_change_taken_as_resolved": "22%"}, "refractive index": {"bar": "missed, with an error in a change of 11%, against a bar of 3.5% and 22% for predicting no change", "least_change_taken_as_resolved": "13%"}, "mean bond length": {"bar": "missed, with an error in a change of 2.7% among films, against a bar of 2% and 22% for predicting no change", "least_change_taken_as_resolved": "4%"}, "mean coordination number": {"bar": "missed, with an error in a change of 13% (15% among films), against a bar of 10% and 69% for predicting no change", "least_change_taken_as_resolved": "17%"}}, "failed": {"Tauc gap, between like materials": "an error in a change of 29%, against a bar of 9% and 24% for predicting no change"}}, "atoms_in_the_cell": {"Si": 47, "Te": 53}, "density_g_per_cm3": 4.187, "youngs_modulus_gpa": 29.166, "mean_coordination": 2.94, "mean_bond_length_angstrom": 2.489, "formation_energy_ev_per_atom": 0.05, "static_dielectric_constant": 11.169, "refractive_index": 3.075, "tauc_gap_ev": 1.259, "bulk_modulus_gpa": 21.138, "shear_modulus_gpa": 11.482, "electronic_dielectric_constant": 8.639, "hse06_gap_between_levels_at_gamma_ev": 1.001, "failures": [], "structure_from_the_learned_potential": {"cubic_cell_side_angstrom": 14.729, "positions_angstrom": {"Si": [[10.966, 4.527, 6.703], [10.073, 8.096, 6.919], [4.157, 14.647, 4.984], [13.832, 10.241, 13.169], [10.206, 0.485, 8.167], [4.191, 12.872, 3.402], [3.987, 8.093, 2.895], [8.509, 5.3, 10.687], [9.926, 6.612, 3.168], [8.12, 13.467, 0.91], [10.088, 7.166, 13.921], [11.151, 0.286, 3.781], [11.852, 12.697, 0.668], [4.294, 13.972, 7.248], [11.997, 4.414, 12.243], [12.524, 4.976, 4.977], [13.209, 13.125, 6.102], [4.139, 14.127, 1.376], [3.408, 5.319, 1.132], [9.159, 5.981, 6.643], [14.539, 14.294, 4.47], [13.938, 3.095, 5.046], [2.198, 11.743, 3.961], [4.279, 1.675, 2.019], [1.661, 9.257, 11.384], [3.351, 10.258, 10.043], [0.381, 5.498, 10.939], [5.933, 13.35, 0.016], [3.076, 10.414, 7.665], [10.59, 2.208, 6.606], [13.281, 12.537, 13.566], [1.868, 0.642, 4.863], [0.519, 12.853, 2.765], [11.941, 5.161, 8.703], [11.243, 0.119, 1.458], [10.599, 4.141, 10.381], [1.677, 11.705, 6.317], [1.736, 14.056, 1.085], [5.764, 13.464, 10.647], [8.799, 11.752, 8.375], [5.886, 11.375, 2.769], [13.243, 1.328, 3.683], [3.551, 7.129, 8.969], [0.999, 3.883, 12.554], [12.119, 13.665, 8.169], [2.092, 7.054, 10.793], [4.371, 4.138, 10.971]], "Te": [[3.845, 6.139, 12.352], [1.727, 1.658, 2.277], [8.64, 7.597, 11.878], [8.28, 13.894, 7.175], [13.161, 6.636, 12.013], [13.049, 1.735, 6.962], [13.63, 7.246, 5.231], [1.772, 13.912, 7.623], [10.368, 4.653, 14.147], [14.098, 10.773, 6.524], [13.455, 11.193, 2.034], [3.582, 12.413, 11.28], [11.225, 11.329, 8.705], [11.657, 4.915, 2.595], [11.252, 8.527, 4.613], [1.67, 3.048, 5.681], [13.588, 2.482, 12.474], [2.767, 2.269, 11.702], [1.446, 9.582, 13.895], [4.48, 7.533, 0.497], [1.829, 9.375, 3.195], [9.645, 11.632, 14.691], [3.865, 4.652, 8.536], [3.279, 5.779, 3.647], [13.136, 1.756, 1.174], [13.685, 14.264, 10.046], [11.751, 13.573, 11.888], [8.699, 7.714, 1.264], [7.916, 5.785, 4.468], [7.422, 5.565, 8.403], [6.793, 3.63, 11.699], [1.043, 4.873, 0.221], [5.624, 10.845, 0.266], [0.725, 13.929, 13.506], [5.115, 3.518, 0.522], [14.119, 10.061, 10.645], [11.108, 12.717, 4.793], [5.34, 0.693, 9.049], [11.591, 7.71, 8.884], [5.425, 1.948, 4.239], [5.359, 8.707, 9.84], [9.346, 1.861, 4.45], [9.885, 1.653, 10.419], [11.982, 8.899, 14.502], [7.735, 11.861, 10.679], [9.125, 0.993, 0.418], [14.411, 4.546, 8.715], [2.747, 8.071, 6.757], [6.124, 0.139, 12.728], [7.816, 12.904, 3.365], [5.262, 11.643, 7.135], [5.983, 9.175, 4.008], [8.142, 9.73, 6.952]]}}, "structure_relaxed_by_dft": {"cubic_cell_side_angstrom": 14.744, "positions_angstrom": {"Si": [[11.051, 4.637, 6.578], [10.045, 8.197, 6.712], [4.053, 14.673, 5.018], [13.752, 10.219, 13.225], [10.267, 0.562, 8.098], [4.143, 12.859, 3.467], [4.103, 8.108, 2.964], [8.618, 5.247, 10.557], [9.844, 6.788, 3.133], [8.081, 13.46, 0.905], [10.029, 7.104, 13.841], [11.108, 0.213, 3.783], [11.821, 12.664, 0.706], [4.204, 13.999, 7.273], [12.044, 4.387, 12.194], [12.672, 5.064, 4.885], [13.2, 13.086, 6.093], [4.117, 14.068, 1.416], [3.47, 5.293, 1.187], [9.194, 6.034, 6.542], [14.547, 14.243, 4.473], [13.825, 3.028, 4.964], [2.177, 11.687, 4.02], [4.24, 1.607, 2.037], [1.627, 9.265, 11.43], [3.28, 10.3, 10.073], [0.424, 5.455, 10.999], [5.898, 13.342, 0.026], [3.065, 10.435, 7.702], [10.678, 2.325, 6.59], [13.249, 12.511, 13.621], [1.802, 0.709, 4.774], [0.499, 12.762, 2.785], [12.034, 5.316, 8.57], [11.185, 0.073, 1.462], [10.759, 4.172, 10.254], [1.629, 11.683, 6.348], [1.73, 13.935, 1.094], [5.749, 13.549, 10.658], [8.805, 11.825, 8.388], [5.877, 11.399, 2.85], [13.205, 1.206, 3.661], [3.534, 7.131, 9.08], [1.024, 3.909, 12.68], [12.142, 13.735, 8.141], [2.104, 7.041, 10.918], [4.434, 4.122, 11.036]], "Te": [[3.982, 6.159, 12.403], [1.657, 1.569, 2.215], [8.749, 7.565, 11.699], [8.327, 13.973, 7.132], [13.225, 6.59, 12.083], [13.137, 1.858, 7.085], [14.345, 6.696, 5.505], [1.705, 13.869, 7.704], [10.315, 4.594, 14.035], [14.066, 10.724, 6.49], [13.453, 11.108, 2.037], [3.609, 12.423, 11.34], [11.23, 11.443, 8.784], [11.672, 5.164, 2.553], [10.818, 8.797, 4.376], [1.575, 3.162, 5.451], [13.659, 2.468, 12.472], [2.798, 2.286, 11.813], [1.374, 9.639, 13.936], [4.448, 7.543, 0.523], [1.878, 9.26, 3.383], [9.609, 11.544, 0.094], [3.898, 4.665, 8.602], [3.575, 5.746, 3.707], [13.094, 1.689, 1.166], [13.712, 14.251, 10.05], [11.796, 13.673, 11.952], [8.523, 7.574, 1.09], [7.893, 5.729, 4.409], [7.474, 5.485, 8.312], [6.878, 3.579, 11.668], [1.082, 4.914, 0.354], [5.648, 10.849, 0.332], [0.711, 13.844, 13.545], [5.087, 3.422, 0.507], [14.085, 10.036, 10.703], [11.111, 12.646, 4.759], [5.304, 0.736, 9.017], [11.629, 7.831, 8.661], [5.359, 1.937, 4.265], [5.301, 8.775, 9.974], [9.44, 1.964, 4.418], [10.014, 1.694, 10.361], [11.903, 8.836, 14.553], [7.867, 12.174, 10.731], [9.095, 0.953, 0.365], [14.613, 5.088, 8.557], [2.791, 8.08, 6.85], [5.974, 0.18, 12.79], [7.737, 13.052, 3.391], [5.237, 11.692, 7.151], [6.139, 9.179, 4.029], [8.043, 9.594, 7.45]]}}, "run_times": ["melt and quench on a learned NEP in LAMMPS, and an anneal on PET-MAD-S 1.6, 6 runs (100 atoms): 819 to 846 s each on 4 vCPUs (AMD EPYC).", "r²SCAN+rVV10 relaxation in VASP, 6 runs (100 atoms): 345 to 950 s each on 16 vCPUs (AMD EPYC, Intel Xeon).", "r²SCAN response to a field in VASP, 4 runs (100 atoms): 1,319 to 2,575 s each on 16 vCPUs (AMD EPYC).", "r²SCAN+rVV10 force constants in VASP, 4 runs (100 atoms): 460 to 742 s each on 16 vCPUs (AMD EPYC).", "r²SCAN+rVV10 elastic constants in VASP, 6 runs (100 atoms): 591 to 1,138 s each on 16 vCPUs (AMD EPYC).", "HSE06 levels in VASP, 4 runs (100 atoms): 125 to 269 s each on 16 vCPUs (AMD EPYC, Intel Xeon).", "r²SCAN optical spectrum in VASP, 4 runs (100 atoms): 526 to 951 s each on 16 vCPUs (AMD EPYC, Intel Xeon)."]}